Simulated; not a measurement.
{"formula": "SnS", "space_group": "Cmcm", "property": "surface energy and band edges", "of": {"face": "(0 2 1)", "termination": "S, with Sn at 1.26 Å beneath it as cut"}, "method": {"name": "r²SCAN+rVV10 on a slab, with HSE06 for the band edges that are marked so", "program": "dft", "known_error": "In our tests on ten faces, ionisation energies were on average 0.4 eV off in HSE06 and 0.8 in r²SCAN, and up to 1.1 and 1.7 too low (MgO), and seven faces' affinities 0.3 and 0.4 eV off on average, and up to 0.9 and 1.2; the surface energy is untested."}, "notes": ["Layers, chains or molecules can stay where the learned potential left them, with forces under the limit, so the outer atoms' moves are unsure.", "The cut breaks 6.7 Sn–S (2.88 Å) bonds per nm², for the two new faces together.", "The slab is bare and stoichiometric. A learned potential (PET-OMat) chose its cut and starting positions, from which r²SCAN+rVV10 relaxed it, with its middle held. A reconstruction may have been missed.", "The values leave out spin–orbit coupling."], "caution": "The crystal's structure or ground state is in some doubt; see the notes after the results.", "structure": {"cell": {"a": 3.718, "b": 11.409, "c": 5.657}, "sites": [["Sn", "4c", 0, 0.1469, 0.25], ["S", "4c", 0, 0.8034, 0.25]], "relaxed_in": "r²SCAN+rVV10", "starting_structure": "a calculated one from the Materials Project", "slab": {"atoms": 24, "thickness_A": 24.1, "surface_cell": {"a": 3.72, "b": 8.25, "gamma": 103.0}}}, "values": {"surface_energy_J_per_m2": 0.23, "ionisation_energy_eV": 5.42, "electron_affinity_eV": 4.57, "ionisation_energy_hse06_eV": 5.62, "electron_affinity_hse06_eV": 4.31, "gap_at_face_eV": 0.85, "tensile_surface_stress_averaged_over_directions_N_per_m": 0.1, "outer_atoms_move_out_from_slab_middle_A": {"S": 0.06}}, "measured": ["Measured on SnS (Pnma): electron affinity 3.65 eV (single crystal, 300 K, XPS and IPES).", "Measured on SnS (Pnma): ionisation energy 4.71 eV (single crystal, 300 K, XPS)."], "ground_state": {"method": "r²SCAN+rVV10", "program": "dft", "energy_above_hull_meV_per_atom": 112, "magnetic_order": "none"}, "notes_on_the_results": {"notes": ["Another cut of this face gives 0.25 J/m².", "The remaining notes are on the crystal's structure and ground state.", "The crystal lies 112 meV per atom above another structure of this formula, a measured one (COD 8104281) in space group Pnma.", "At its size, the gap in r²SCAN+rVV10 is typically 20 to 40% too narrow, by our tests, and can be under half the real one."]}, "run_times": {"this_property": ["The learned potential PET-OMat, first guess at the structure, which DFT may not use (4 atoms): 12 s on 4 vCPUs (AMD EPYC).", "The learned potential PET-OMat, screening and relaxations of candidate slabs, 3 runs (at most 128 atoms): from 22 s (1 face) to 1.7 min (13 faces) on 16 vCPUs, summing to 2.5 min.", "r²SCAN+rVV10 relaxation in a fixed cell, 10 runs (cell with vacuum): from 6 s (16 atoms, 24 k-points, 2 steps) to 61 s (32 atoms, 12 k-points, 11 steps) on 16 vCPUs, summing to 5.0 min.", "r²SCAN+rVV10 single point, 11 runs: from 8 s (4 atoms, 240 k-points) to 45 s (24 atoms, 10 k-points, cell with vacuum) on 4 vCPUs (Intel Xeon), summing to 3.3 min.", "r²SCAN+rVV10 single point, 8 runs (cell with vacuum): from 7 s (12 atoms, 64 k-points) to 52 s (32 atoms, 24 k-points) on 16 vCPUs (Intel Xeon), summing to 3.1 min.", "r²SCAN+rVV10 single point with band energies, 5 runs (cell with vacuum): from 18 s (16 atoms, 40 k-points, bands at 33 k-points) to 69 s (24 atoms, 32 k-points, bands at 32 k-points) on 16 vCPUs (Intel Xeon), summing to 3.4 min.", "r²SCAN+rVV10 single point with band energies (4 atoms, 144 k-points, bands at 1 k-point): 5 s on 4 vCPUs (Intel Xeon).", "HSE06 single point with band energies (4 atoms, 144 k-points, bands at 3 k-points): 12 s on 16 vCPUs (Intel Xeon).", "HSE06 single point, 5 runs (cell with vacuum): from 19 s (12 atoms, 15 k-points) to 1.7 min (24 atoms, 10 k-points) on 16 vCPUs (Intel Xeon), summing to 3.7 min.", "Together these used 5.0 vCPU-hours.", "These runs were for 5 cuts of its faces together."]}}